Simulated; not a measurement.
{"material": "amorphous Dy₀.₈Hf₀.₂O₁.₆ on 4H-SiC", "family": "amorphous insulators on GaN and silicon carbide", "design": {"channel": "4H-SiC", "host": "Dy", "guest": "Hf", "share": 0.2, "nitrogen": 0}, "what": "one periodic stack of partly crystallised Dy₀.₈Hf₀.₂O₁.₆ and 4H-SiC(0001), with two interfaces", "formula": "Dy28Hf7C120H24O68Si120", "method": "Quenched from the melt with the learned potential PET-MAD, and partly relaxed in r²SCAN (our DFT code) with the channel's inner planes held. The barriers use this stack's line-up, HSE06 edges for the channel, and dielectric-dependent PBE0 edges for the vibrating glass. The channel is two mirrored halves, whose backs are capped with hydrogen and face each other across a gap.", "check_against_measurements": {"summary": "Barriers for holes were compared with 18 photoemission values from three groups, mostly of simple oxides on GaN. A change of insulator within one group's values was 0.63 eV off, against 1.03 eV for predicting no change, but among the metal oxides alone it was hardly better than predicting no change. Barriers for electrons failed the same check (1.6 eV off, no better than no change), and oxynitrides, the interface's own dipole and the other properties are unchecked.", "properties": {"barrier for holes": {"bar": "missed, with an error in a change of 0.63 eV, where 0.5 was allowed and predicting no change gives 1.03", "least_change_taken_as_resolved": "0.65 eV"}}, "failed": {"barrier for electrons": "an error in a change of 1.63 eV, against a bar of 0.50 and 1.60 for predicting no change"}}, "known_limit": "Against 12 measured cases on GaN and SiC, ten of this method's conduction edges were within about 0.8 eV, as often high as low. MgO's was about 3 eV too low, and that of an oxide of Al and Ti 1.5 eV too high. So a change in the barrier for electrons between insulators was no better than predicting none. Where our DFT code holds a lanthanide's 4f shell in the core, it uses pslibrary's PAW files with an added f projector. That projector was set by agreement with VASP, so a repeat in VASP isn't wholly independent.", "caveats": ["The learned potential treated Dy as Y. DFT has Dy with its 4f shell in the core, so the edges leave out any 4f levels.", "By our own rule, a cell is partly crystallised if its cations' strongest Bragg peak is over half a perfect crystal's. Glassy ones have 0.15 to 0.4 of it, and some lie between.", "The hybrid's gaps of these glasses can miss those of real films by about 2 eV either way. Silica's is 9.9 eV against a measured 8.9 (Afanas'ev and Stesmans, 2000), and MgO's barriers on GaN are 2.3 eV for holes and 0.1 for electrons, against a measured 1.2 and 2.8 (Supardan and colleagues, 2019)."], "caution": "Some of these results are doubtful; see the notes after them.", "quench_ps": 13.8, "partly_crystallised": true, "strongest_bragg_peak_of_the_cations": 0.608, "barriers_ev": {"electrons": -0.011, "holes": 2.386}, "r2scan_gap_at_one_k_point_ev": 2.613, "largest_force_left_ev_angstrom": 0.529, "structure_from_learned_potential": {"lattice_angstrom": [[9.228, 5.328, 0.0], [-9.228, 5.328, 0.0], [0.0, 0.0, 44.824]], "sites_fractional": [["Si", 0.003, 0.4997, 0.6115], ["Si", 0.1662, 0.83, 0.6114], ["Si", 0.0005, 0.9975, 0.6116], ["Si", 0.1713, 0.339, 0.6124], ["Si", 0.3387, 0.676, 0.6123], ["Si", 0.3329, 0.1689, 0.6106], ["Si", 0.5035, 0.5102, 0.6127], ["Si", 0.6673, 0.8404, 0.6124], ["Si", 0.4999, 0.0088, 0.612], ["Si", 0.6635, 0.3384, 0.6119], ["Si", 0.8384, 0.6651, 0.6116], ["Si", 0.8341, 0.1709, 0.6128], ["C", 0.1687, 0.6667, 0.5973], ["C", 0.3312, 0.0006, 0.5974], ["C", 0.1654, 0.1685, 0.5979], ["C", 0.336, 0.5064, 0.5982], ["C", 0.5027, 0.8411, 0.5977], ["C", 0.4986, 0.339, 0.5975], ["C", 0.6722, 0.6732, 0.5987], ["C", 0.8352, 0.0038, 0.5984], ["C", 0.6683, 0.1723, 0.5981], ["C", 0.8351, 0.4995, 0.5975], ["C", 0.0014, 0.8328, 0.5972], ["C", 0.0022, 0.3339, 0.598], ["Si", 0.1671, 0.6665, 0.5553], ["Si", 0.3329, 0.9998, 0.5553], ["Si", 0.1662, 0.1671, 0.5555], ["Si", 0.3337, 0.501, 0.5557], ["Si", 0.5005, 0.8347, 0.5555], ["Si", 0.4997, 0.3346, 0.5554], ["Si", 0.6676, 0.6678, 0.5559], ["Si", 0.8334, 0.0007, 0.5557], ["Si", 0.6671, 0.1676, 0.5557], ["Si", 0.8335, 0.4997, 0.5553], ["Si", 0.0001, 0.8331, 0.5552], ["Si", 0.0003, 0.3332, 0.5556], ["C", 0.1667, 0.5, 0.5413], ["C", 0.3333, 0.8333, 0.5413], ["C", 0.1667, 1.0, 0.5413], ["C", 0.3333, 0.3333, 0.5413], ["C", 0.5, 0.6667, 0.5413], ["C", 0.5, 0.1667, 0.5413], ["C", 0.6667, 0.5, 0.5413], ["C", 0.8333, 0.8333, 0.5413], ["C", 0.6667, 1.0, 0.5413], ["C", 0.8333, 0.3333, 0.5413], ["C", 0.0, 0.6667, 0.5413], ["C", 0.0, 0.1667, 0.5413], ["Si", 0.1667, 0.5, 0.499], ["Si", 0.3333, 0.8333, 0.499], ["Si", 0.1667, 1.0, 0.499], ["Si", 0.3333, 0.3333, 0.499], ["Si", 0.5, 0.6667, 0.499], ["Si", 0.5, 0.1667, 0.499], ["Si", 0.6667, 0.5, 0.499], ["Si", 0.8333, 0.8333, 0.499], ["Si", 0.6667, 1.0, 0.499], ["Si", 0.8333, 0.3333, 0.499], ["Si", 0.0, 0.6667, 0.499], ["Si", 0.0, 0.1667, 0.499], ["C", 0.1667, 0.6667, 0.485], ["C", 0.3333, 0.0, 0.485], ["C", 0.1667, 0.1667, 0.485], ["C", 0.3333, 0.5, 0.485], ["C", 0.5, 0.8333, 0.485], ["C", 0.5, 0.3333, 0.485], ["C", 0.6667, 0.6667, 0.485], ["C", 0.8333, 0.0, 0.485], ["C", 0.6667, 0.1667, 0.485], ["C", 0.8333, 0.5, 0.485], ["C", 0.0, 0.8333, 0.485], ["C", 0.0, 0.3333, 0.485], ["Si", 0.1667, 0.6667, 0.4428], ["Si", 0.3333, 0.0, 0.4428], ["Si", 0.1667, 0.1667, 0.4428], ["Si", 0.3333, 0.5, 0.4428], ["Si", 0.5, 0.8333, 0.4428], ["Si", 0.5, 0.3333, 0.4428], ["Si", 0.6667, 0.6667, 0.4428], ["Si", 0.8333, 0.0, 0.4428], ["Si", 0.6667, 0.1667, 0.4428], ["Si", 0.8333, 0.5, 0.4428], ["Si", 0.0, 0.8333, 0.4428], ["Si", 0.0, 0.3333, 0.4428], ["C", 1.0, 0.5, 0.4289], ["C", 0.1667, 0.8333, 0.4289], ["C", 0.0, 0.0, 0.4289], ["C", 0.1667, 0.3333, 0.4289], ["C", 0.3333, 0.6667, 0.4289], ["C", 0.3333, 0.1667, 0.4289], ["C", 0.5, 0.5, 0.4289], ["C", 0.6667, 0.8333, 0.4289], ["C", 0.5, 1.0, 0.4289], ["C", 0.6667, 0.3333, 0.4289], ["C", 0.8333, 0.6667, 0.4289], ["C", 0.8333, 0.1667, 0.4289], ["Si", 1.0, 0.5, 0.3867], ["Si", 0.1667, 0.8333, 0.3867], ["Si", 0.0, 0.0, 0.3867], ["Si", 0.1667, 0.3333, 0.3867], ["Si", 0.3333, 0.6667, 0.3867], ["Si", 0.3333, 0.1667, 0.3867], ["Si", 0.5, 0.5, 0.3867], ["Si", 0.6667, 0.8333, 0.3867], ["Si", 0.5, 1.0, 0.3867], ["Si", 0.6667, 0.3333, 0.3867], ["Si", 0.8333, 0.6667, 0.3867], ["Si", 0.8333, 0.1667, 0.3867], ["C", 0.1667, 0.6667, 0.3726], ["C", 0.3333, 0.0, 0.3726], ["C", 0.1667, 0.1667, 0.3726], ["C", 0.3333, 0.5, 0.3726], ["C", 0.5, 0.8333, 0.3726], ["C", 0.5, 0.3333, 0.3726], ["C", 0.6667, 0.6667, 0.3726], ["C", 0.8333, 0.0, 0.3726], ["C", 0.6667, 0.1667, 0.3726], ["C", 0.8333, 0.5, 0.3726], ["C", 0.0, 0.8333, 0.3726], ["C", 0.0, 0.3333, 0.3726], ["H", 0.1667, 0.6667, 0.3487], ["H", 0.3333, 0.0, 0.3487], ["H", 0.1667, 0.1667, 0.3487], ["H", 0.3333, 0.5, 0.3487], ["H", 0.5, 0.8333, 0.3487], ["H", 0.5, 0.3333, 0.3487], ["H", 0.6667, 0.6667, 0.3487], ["H", 0.8333, 0.0, 0.3487], ["H", 0.6667, 0.1667, 0.3487], ["H", 0.8333, 0.5, 0.3487], ["H", 0.0, 0.8333, 0.3487], ["H", 0.0, 0.3333, 0.3487], ["Si", 0.9944, 0.4967, 0.0012], ["Si", 0.1592, 0.8272, 0.0004], ["Si", 0.0029, 0.0007, 0.9982], ["Si", 0.1555, 0.3323, 0.9983], ["Si", 0.3354, 0.6756, 0.0003], ["Si", 0.3353, 0.1776, 0.9992], ["Si", 0.496, 0.5029, 0.0004], ["Si", 0.6646, 0.8347, 0.0004], ["Si", 0.4916, 0.0053, 0.9987], ["Si", 0.6643, 0.3342, 0.9997], ["Si", 0.8305, 0.6645, 0.9992], ["Si", 0.8251, 0.1626, 0.9989], ["C", 0.1641, 0.665, 0.0142], ["C", 0.325, 0.0014, 0.013], ["C", 0.1647, 0.1705, 0.0127], ["C", 0.327, 0.5011, 0.0128], ["C", 0.5002, 0.8405, 0.014], ["C", 0.5, 0.3382, 0.0144], ["C", 0.6652, 0.6676, 0.0135], ["C", 0.8343, 0.0002, 0.013], ["C", 0.6612, 0.166, 0.0135], ["C", 0.8307, 0.5007, 0.0143], ["C", 0.9959, 0.8317, 0.0136], ["C", 0.9923, 0.3298, 0.014], ["Si", 0.1664, 0.6664, 0.0564], ["Si", 0.3319, 0.0004, 0.0557], ["Si", 0.1662, 0.1674, 0.0555], ["Si", 0.3318, 0.4997, 0.0557], ["Si", 0.5003, 0.8351, 0.0561], ["Si", 0.5, 0.3341, 0.0562], ["Si", 0.6668, 0.6667, 0.056], ["Si", 0.8339, 0.0002, 0.0556], ["Si", 0.6656, 0.1662, 0.0557], ["Si", 0.8327, 0.5002, 0.0563], ["Si", 0.9992, 0.8331, 0.056], ["Si", 0.9986, 0.3323, 0.0561], ["C", 0.1667, 0.5, 0.0701], ["C", 0.3333, 0.8333, 0.0701], ["C", 0.1667, 1.0, 0.0701], ["C", 0.3333, 0.3333, 0.0701], ["C", 0.5, 0.6667, 0.0701], ["C", 0.5, 0.1667, 0.0701], ["C", 0.6667, 0.5, 0.0701], ["C", 0.8333, 0.8333, 0.0701], ["C", 0.6667, 1.0, 0.0701], ["C", 0.8333, 0.3333, 0.0701], ["C", 0.0, 0.6667, 0.0701], ["C", 0.0, 0.1667, 0.0701], ["Si", 0.1667, 0.5, 0.1123], ["Si", 0.3333, 0.8333, 0.1123], ["Si", 0.1667, 1.0, 0.1123], ["Si", 0.3333, 0.3333, 0.1123], ["Si", 0.5, 0.6667, 0.1123], ["Si", 0.5, 0.1667, 0.1123], ["Si", 0.6667, 0.5, 0.1123], ["Si", 0.8333, 0.8333, 0.1123], ["Si", 0.6667, 1.0, 0.1123], ["Si", 0.8333, 0.3333, 0.1123], ["Si", 0.0, 0.6667, 0.1123], ["Si", 0.0, 0.1667, 0.1123], ["C", 0.1667, 0.6667, 0.1264], ["C", 0.3333, 0.0, 0.1264], ["C", 0.1667, 0.1667, 0.1264], ["C", 0.3333, 0.5, 0.1264], ["C", 0.5, 0.8333, 0.1264], ["C", 0.5, 0.3333, 0.1264], ["C", 0.6667, 0.6667, 0.1264], ["C", 0.8333, 0.0, 0.1264], ["C", 0.6667, 0.1667, 0.1264], ["C", 0.8333, 0.5, 0.1264], ["C", 0.0, 0.8333, 0.1264], ["C", 0.0, 0.3333, 0.1264], ["Si", 0.1667, 0.6667, 0.1685], ["Si", 0.3333, 0.0, 0.1685], ["Si", 0.1667, 0.1667, 0.1685], ["Si", 0.3333, 0.5, 0.1685], ["Si", 0.5, 0.8333, 0.1685], ["Si", 0.5, 0.3333, 0.1685], ["Si", 0.6667, 0.6667, 0.1685], ["Si", 0.8333, 0.0, 0.1685], ["Si", 0.6667, 0.1667, 0.1685], ["Si", 0.8333, 0.5, 0.1685], ["Si", 0.0, 0.8333, 0.1685], ["Si", 0.0, 0.3333, 0.1685], ["C", 1.0, 0.5, 0.1824], ["C", 0.1667, 0.8333, 0.1824], ["C", 0.0, 0.0, 0.1824], ["C", 0.1667, 0.3333, 0.1824], ["C", 0.3333, 0.6667, 0.1824], ["C", 0.3333, 0.1667, 0.1824], ["C", 0.5, 0.5, 0.1824], ["C", 0.6667, 0.8333, 0.1824], ["C", 0.5, 1.0, 0.1824], ["C", 0.6667, 0.3333, 0.1824], ["C", 0.8333, 0.6667, 0.1824], ["C", 0.8333, 0.1667, 0.1824], ["Si", 1.0, 0.5, 0.2247], ["Si", 0.1667, 0.8333, 0.2247], ["Si", 0.0, 0.0, 0.2247], ["Si", 0.1667, 0.3333, 0.2247], ["Si", 0.3333, 0.6667, 0.2247], ["Si", 0.3333, 0.1667, 0.2247], ["Si", 0.5, 0.5, 0.2247], ["Si", 0.6667, 0.8333, 0.2247], ["Si", 0.5, 1.0, 0.2247], ["Si", 0.6667, 0.3333, 0.2247], ["Si", 0.8333, 0.6667, 0.2247], ["Si", 0.8333, 0.1667, 0.2247], ["C", 0.1667, 0.6667, 0.2388], ["C", 0.3333, 0.0, 0.2388], ["C", 0.1667, 0.1667, 0.2388], ["C", 0.3333, 0.5, 0.2388], ["C", 0.5, 0.8333, 0.2388], ["C", 0.5, 0.3333, 0.2388], ["C", 0.6667, 0.6667, 0.2388], ["C", 0.8333, 0.0, 0.2388], ["C", 0.6667, 0.1667, 0.2388], ["C", 0.8333, 0.5, 0.2388], ["C", 0.0, 0.8333, 0.2388], ["C", 0.0, 0.3333, 0.2388], ["H", 0.1667, 0.6667, 0.2626], ["H", 0.3333, 0.0, 0.2626], ["H", 0.1667, 0.1667, 0.2626], ["H", 0.3333, 0.5, 0.2626], ["H", 0.5, 0.8333, 0.2626], ["H", 0.5, 0.3333, 0.2626], ["H", 0.6667, 0.6667, 0.2626], ["H", 0.8333, 0.0, 0.2626], ["H", 0.6667, 0.1667, 0.2626], ["H", 0.8333, 0.5, 0.2626], ["H", 0.0, 0.8333, 0.2626], ["H", 0.0, 0.3333, 0.2626], ["O", 0.8696, 0.9712, 0.7069], ["O", 0.0186, 0.9929, 0.9616], ["Dy", 0.9374, 0.3079, 0.9291], ["O", 0.2596, 0.272, 0.8239], ["Dy", 0.8074, 0.5866, 0.8706], ["O", 0.0358, 0.4704, 0.8048], ["O", 0.3792, 0.4513, 0.7127], ["O", 0.6634, 0.0785, 0.7131], ["O", 0.6645, 0.8505, 0.6494], ["O", 0.0503, 0.6974, 0.8608], ["O", 0.5681, 0.4662, 0.8557], ["O", 0.0448, 0.0934, 0.7594], ["O", 0.5185, 0.5661, 0.7932], ["O", 0.875, 0.4701, 0.7063], ["O", 0.4068, 0.7626, 0.776], ["Dy", 0.452, 0.3473, 0.678], ["Dy", 0.5276, 0.9035, 0.6811], ["O", 0.1353, 0.3361, 0.9612], ["O", 0.8246, 0.4754, 0.9099], ["Dy", 0.4432, 0.9553, 0.8112], ["O", 0.5588, 0.2811, 0.708], ["Dy", 0.5846, 0.4279, 0.9325], ["Dy", 0.0078, 0.1567, 0.6769], ["O", 0.3896, 0.4219, 0.9043], ["O", 0.7333, 0.8538, 0.7673], ["Hf", 0.995, 0.6385, 0.934], ["O", 0.3036, 0.5243, 0.8572], ["O", 0.3525, 0.6957, 0.6487], ["O", 0.318, 0.958, 0.772], ["Dy", 0.7924, 0.3031, 0.8095], ["Hf", 0.2142, 0.2814, 0.7389], ["Hf", 0.2904, 0.7887, 0.7422], ["Dy", 0.2697, 0.5371, 0.6832], ["Dy", 0.8305, 0.8482, 0.9323], ["Dy", 0.0093, 0.454, 0.7453], ["O", 0.3584, 0.9567, 0.7127], ["O", 0.8159, 0.2614, 0.7643], ["O", 0.2861, 0.873, 0.8961], ["O", 0.1434, 0.8029, 0.9633], ["O", 0.2303, 0.1041, 0.8951], ["O", 0.4292, 0.7351, 0.7147], ["O", 0.0354, 0.2936, 0.7163], ["Hf", 0.1392, 0.9263, 0.8696], ["O", 0.7127, 0.6761, 0.7205], ["O", 0.3535, 0.699, 0.9639], ["Dy", 0.2223, 0.9879, 0.6797], ["O", 0.3489, 0.2438, 0.7656], ["O", 0.1182, 0.5547, 0.9119], ["O", 0.4962, 0.0255, 0.6482], ["Dy", 0.1633, 0.0619, 0.7978], ["O", 0.289, 0.7387, 0.8318], ["Dy", 0.2418, 0.0076, 0.9374], ["Dy", 0.8199, 0.0737, 0.7444], ["O", 0.9697, 0.8308, 0.792], ["O", 0.3287, 0.1657, 0.647], ["O", 0.9858, 0.4926, 0.9644], ["Hf", 0.242, 0.6848, 0.8763], ["O", 0.8163, 0.1562, 0.9626], ["O", 0.9977, 0.9825, 0.6484], ["O", 0.7323, 0.9592, 0.9072], ["O", 0.6643, 0.3391, 0.9638], ["O", 0.6745, 0.7757, 0.8502], ["Dy", 0.7871, 0.7787, 0.6771], ["O", 0.1584, 0.6354, 0.7063], ["O", 0.8357, 0.6604, 0.9616], ["O", 0.2238, 0.4576, 0.7601], ["O", 0.4897, 0.5101, 0.9637], ["O", 0.9901, 0.2355, 0.8865], ["O", 0.259, 0.9782, 0.8323], ["Dy", 0.9221, 0.8401, 0.742], ["O", 0.8369, 0.1764, 0.6499], ["O", 0.5089, 0.5297, 0.6491], ["O", 0.0891, 0.6813, 0.7599], ["Dy", 0.4859, 0.3625, 0.811], ["O", 0.0089, 0.4985, 0.6482], ["Dy", 0.3085, 0.5156, 0.9372], ["Dy", 0.2805, 0.5482, 0.8057], ["O", 0.679, 0.64, 0.9051], ["O", 0.5585, 0.2095, 0.7972], ["Dy", 0.7325, 0.2716, 0.6833], ["Dy", 0.2037, 0.2753, 0.8713], ["Hf", 0.5143, 0.6048, 0.8753], ["O", 0.8528, 0.6563, 0.6484], ["O", 0.0128, 0.8099, 0.6998], ["Dy", 0.5341, 0.8884, 0.9339], ["O", 0.6981, 0.086, 0.8314], ["O", 0.2099, 0.1685, 0.7011], ["O", 0.1566, 0.8114, 0.6479], ["O", 0.4216, 0.7058, 0.9014], ["Dy", 0.5219, 0.6461, 0.7452], ["Dy", 0.0512, 0.6843, 0.809], ["Dy", 0.4902, 0.1535, 0.7465], ["O", 0.9977, 0.8072, 0.909], ["Dy", 0.7397, 0.7363, 0.807], ["O", 0.3492, 0.1984, 0.9629], ["Dy", 0.8165, 0.0242, 0.863], ["Hf", 0.001, 0.6318, 0.6793], ["O", 0.8048, 0.541, 0.8201], ["O", 0.4689, 0.0075, 0.9621], ["O", 0.0109, 0.9973, 0.8507], ["O", 0.6493, 0.3465, 0.6479], ["O", 0.6629, 0.8322, 0.9637], ["O", 0.1783, 0.3459, 0.6495]]}, "structure_after_r2scan": {"lattice_angstrom": [[9.228, 5.328, 0.0], [-9.228, 5.328, 0.0], [0.0, 0.0, 44.824]], "sites_fractional": [["Si", 0.0004, 0.4973, 0.6115], ["Si", 0.1673, 0.8299, 0.6108], ["Si", 0.0009, 0.9964, 0.6112], ["Si", 0.1719, 0.3399, 0.612], ["Si", 0.3389, 0.6752, 0.6117], ["Si", 0.3337, 0.1686, 0.6103], ["Si", 0.5017, 0.5075, 0.6126], ["Si", 0.6684, 0.8372, 0.6123], ["Si", 0.4985, 0.0052, 0.6123], ["Si", 0.665, 0.3364, 0.6116], ["Si", 0.8402, 0.6637, 0.612], ["Si", 0.8354, 0.1673, 0.6131], ["C", 0.1674, 0.6648, 0.5974], ["C", 0.3321, 0.0002, 0.5972], ["C", 0.1661, 0.1686, 0.598], ["C", 0.3363, 0.5058, 0.5977], ["C", 0.5041, 0.84, 0.5977], ["C", 0.4999, 0.338, 0.5976], ["C", 0.6722, 0.6702, 0.5991], ["C", 0.8353, 0.0015, 0.5982], ["C", 0.6685, 0.1694, 0.5988], ["C", 0.8346, 0.4982, 0.5973], ["C", 0.002, 0.8319, 0.5971], ["C", 0.0016, 0.3325, 0.5982], ["Si", 0.1666, 0.6659, 0.5553], ["Si", 0.333, 0.9996, 0.5552], ["Si", 0.1662, 0.167, 0.5555], ["Si", 0.3337, 0.5009, 0.5555], ["Si", 0.5009, 0.8348, 0.5555], ["Si", 0.4999, 0.3345, 0.5554], ["Si", 0.6678, 0.6672, 0.556], ["Si", 0.8334, 0.0003, 0.5557], ["Si", 0.6672, 0.1669, 0.5559], ["Si", 0.8334, 0.4995, 0.5553], ["Si", 0.0001, 0.8328, 0.5552], ["Si", 0.0, 0.3328, 0.5557], ["C", 0.1667, 0.5, 0.5413], ["C", 0.3333, 0.8333, 0.5413], ["C", 0.1667, 1.0, 0.5413], ["C", 0.3333, 0.3333, 0.5413], ["C", 0.5, 0.6667, 0.5413], ["C", 0.5, 0.1667, 0.5413], ["C", 0.6667, 0.5, 0.5413], ["C", 0.8333, 0.8333, 0.5413], ["C", 0.6667, 1.0, 0.5413], ["C", 0.8333, 0.3333, 0.5413], ["C", 0.0, 0.6667, 0.5413], ["C", 0.0, 0.1667, 0.5413], ["Si", 0.1667, 0.5, 0.499], ["Si", 0.3333, 0.8333, 0.499], ["Si", 0.1667, 1.0, 0.499], ["Si", 0.3333, 0.3333, 0.499], ["Si", 0.5, 0.6667, 0.499], ["Si", 0.5, 0.1667, 0.499], ["Si", 0.6667, 0.5, 0.499], ["Si", 0.8333, 0.8333, 0.499], ["Si", 0.6667, 1.0, 0.499], ["Si", 0.8333, 0.3333, 0.499], ["Si", 0.0, 0.6667, 0.499], ["Si", 0.0, 0.1667, 0.499], ["C", 0.1667, 0.6667, 0.485], ["C", 0.3333, 0.0, 0.485], ["C", 0.1667, 0.1667, 0.485], ["C", 0.3333, 0.5, 0.485], ["C", 0.5, 0.8333, 0.485], ["C", 0.5, 0.3333, 0.485], ["C", 0.6667, 0.6667, 0.485], ["C", 0.8333, 0.0, 0.485], ["C", 0.6667, 0.1667, 0.485], ["C", 0.8333, 0.5, 0.485], ["C", 0.0, 0.8333, 0.485], ["C", 0.0, 0.3333, 0.485], ["Si", 0.1667, 0.6667, 0.4428], ["Si", 0.3333, 0.0, 0.4428], ["Si", 0.1667, 0.1667, 0.4428], ["Si", 0.3333, 0.5, 0.4428], ["Si", 0.5, 0.8333, 0.4428], ["Si", 0.5, 0.3333, 0.4428], ["Si", 0.6667, 0.6667, 0.4428], ["Si", 0.8333, 0.0, 0.4428], ["Si", 0.6667, 0.1667, 0.4428], ["Si", 0.8333, 0.5, 0.4428], ["Si", 0.0, 0.8333, 0.4428], ["Si", 0.0, 0.3333, 0.4428], ["C", 1.0, 0.5, 0.4289], ["C", 0.1667, 0.8333, 0.4289], ["C", 0.0, 0.0, 0.4289], ["C", 0.1667, 0.3333, 0.4289], ["C", 0.3333, 0.6667, 0.4289], ["C", 0.3333, 0.1667, 0.4289], ["C", 0.5, 0.5, 0.4289], ["C", 0.6667, 0.8333, 0.4289], ["C", 0.5, 1.0, 0.4289], ["C", 0.6667, 0.3333, 0.4289], ["C", 0.8333, 0.6667, 0.4289], ["C", 0.8333, 0.1667, 0.4289], ["Si", 1.0, 0.5, 0.3867], ["Si", 0.1667, 0.8333, 0.3867], ["Si", 0.0, 0.0, 0.3867], ["Si", 0.1667, 0.3333, 0.3867], ["Si", 0.3333, 0.6667, 0.3867], ["Si", 0.3333, 0.1667, 0.3867], ["Si", 0.5, 0.5, 0.3867], ["Si", 0.6667, 0.8333, 0.3867], ["Si", 0.5, 1.0, 0.3867], ["Si", 0.6667, 0.3333, 0.3867], ["Si", 0.8333, 0.6667, 0.3867], ["Si", 0.8333, 0.1667, 0.3867], ["C", 0.1667, 0.6667, 0.3726], ["C", 0.3333, 0.0, 0.3726], ["C", 0.1667, 0.1667, 0.3726], ["C", 0.3333, 0.5, 0.3726], ["C", 0.5, 0.8333, 0.3726], ["C", 0.5, 0.3333, 0.3726], ["C", 0.6667, 0.6667, 0.3726], ["C", 0.8333, 0.0, 0.3726], ["C", 0.6667, 0.1667, 0.3726], ["C", 0.8333, 0.5, 0.3726], ["C", 0.0, 0.8333, 0.3726], ["C", 0.0, 0.3333, 0.3726], ["H", 0.1667, 0.6667, 0.3487], ["H", 0.3333, 0.0, 0.3487], ["H", 0.1667, 0.1667, 0.3487], ["H", 0.3333, 0.5, 0.3487], ["H", 0.5, 0.8333, 0.3487], ["H", 0.5, 0.3333, 0.3487], ["H", 0.6667, 0.6667, 0.3487], ["H", 0.8333, 0.0, 0.3487], ["H", 0.6667, 0.1667, 0.3487], ["H", 0.8333, 0.5, 0.3487], ["H", 0.0, 0.8333, 0.3487], ["H", 0.0, 0.3333, 0.3487], ["Si", 0.9956, 0.4943, 0.0009], ["Si", 0.1608, 0.825, 0.0005], ["Si", 0.0055, 0.0001, 0.9987], ["Si", 0.1591, 0.331, 0.9989], ["Si", 0.3374, 0.6731, 0.9998], ["Si", 0.3348, 0.1745, 0.9996], ["Si", 0.4995, 0.5008, 0.0007], ["Si", 0.6675, 0.8332, 0.0002], ["Si", 0.4929, 0.003, 0.9985], ["Si", 0.6654, 0.3316, 0.9993], ["Si", 0.8317, 0.6626, 0.999], ["Si", 0.8274, 0.1614, 0.999], ["C", 0.1657, 0.6627, 0.0139], ["C", 0.3266, 0.9992, 0.013], ["C", 0.166, 0.1692, 0.0134], ["C", 0.3301, 0.4998, 0.0127], ["C", 0.502, 0.8386, 0.0135], ["C", 0.5012, 0.3356, 0.0144], ["C", 0.6672, 0.6664, 0.0136], ["C", 0.8359, 0.9989, 0.0131], ["C", 0.6626, 0.1643, 0.0133], ["C", 0.832, 0.4989, 0.0139], ["C", 0.9972, 0.8299, 0.0135], ["C", 0.9947, 0.3288, 0.0139], ["Si", 0.1666, 0.6658, 0.0562], ["Si", 0.332, 0.9998, 0.0557], ["Si", 0.1663, 0.1672, 0.0558], ["Si", 0.3322, 0.4995, 0.0557], ["Si", 0.5007, 0.8349, 0.0558], ["Si", 0.5003, 0.3336, 0.0561], ["Si", 0.6673, 0.6666, 0.056], ["Si", 0.834, 0.9999, 0.0556], ["Si", 0.6657, 0.1659, 0.0556], ["Si", 0.8328, 0.4998, 0.056], ["Si", 0.9991, 0.8325, 0.0559], ["Si", 0.9988, 0.3321, 0.0561], ["C", 0.1667, 0.5, 0.0701], ["C", 0.3333, 0.8333, 0.0701], ["C", 0.1667, 1.0, 0.0701], ["C", 0.3333, 0.3333, 0.0701], ["C", 0.5, 0.6667, 0.0701], ["C", 0.5, 0.1667, 0.0701], ["C", 0.6667, 0.5, 0.0701], ["C", 0.8333, 0.8333, 0.0701], ["C", 0.6667, 1.0, 0.0701], ["C", 0.8333, 0.3333, 0.0701], ["C", 0.0, 0.6667, 0.0701], ["C", 0.0, 0.1667, 0.0701], ["Si", 0.1667, 0.5, 0.1123], ["Si", 0.3333, 0.8333, 0.1123], ["Si", 0.1667, 1.0, 0.1123], ["Si", 0.3333, 0.3333, 0.1123], ["Si", 0.5, 0.6667, 0.1123], ["Si", 0.5, 0.1667, 0.1123], ["Si", 0.6667, 0.5, 0.1123], ["Si", 0.8333, 0.8333, 0.1123], ["Si", 0.6667, 1.0, 0.1123], ["Si", 0.8333, 0.3333, 0.1123], ["Si", 0.0, 0.6667, 0.1123], ["Si", 0.0, 0.1667, 0.1123], ["C", 0.1667, 0.6667, 0.1264], ["C", 0.3333, 0.0, 0.1264], ["C", 0.1667, 0.1667, 0.1264], ["C", 0.3333, 0.5, 0.1264], ["C", 0.5, 0.8333, 0.1264], ["C", 0.5, 0.3333, 0.1264], ["C", 0.6667, 0.6667, 0.1264], ["C", 0.8333, 0.0, 0.1264], ["C", 0.6667, 0.1667, 0.1264], ["C", 0.8333, 0.5, 0.1264], ["C", 0.0, 0.8333, 0.1264], ["C", 0.0, 0.3333, 0.1264], ["Si", 0.1667, 0.6667, 0.1685], ["Si", 0.3333, 0.0, 0.1685], ["Si", 0.1667, 0.1667, 0.1685], ["Si", 0.3333, 0.5, 0.1685], ["Si", 0.5, 0.8333, 0.1685], ["Si", 0.5, 0.3333, 0.1685], ["Si", 0.6667, 0.6667, 0.1685], ["Si", 0.8333, 0.0, 0.1685], ["Si", 0.6667, 0.1667, 0.1685], ["Si", 0.8333, 0.5, 0.1685], ["Si", 0.0, 0.8333, 0.1685], ["Si", 0.0, 0.3333, 0.1685], ["C", 1.0, 0.5, 0.1824], ["C", 0.1667, 0.8333, 0.1824], ["C", 0.0, 0.0, 0.1824], ["C", 0.1667, 0.3333, 0.1824], ["C", 0.3333, 0.6667, 0.1824], ["C", 0.3333, 0.1667, 0.1824], ["C", 0.5, 0.5, 0.1824], ["C", 0.6667, 0.8333, 0.1824], ["C", 0.5, 1.0, 0.1824], ["C", 0.6667, 0.3333, 0.1824], ["C", 0.8333, 0.6667, 0.1824], ["C", 0.8333, 0.1667, 0.1824], ["Si", 1.0, 0.5, 0.2247], ["Si", 0.1667, 0.8333, 0.2247], ["Si", 0.0, 0.0, 0.2247], ["Si", 0.1667, 0.3333, 0.2247], ["Si", 0.3333, 0.6667, 0.2247], ["Si", 0.3333, 0.1667, 0.2247], ["Si", 0.5, 0.5, 0.2247], ["Si", 0.6667, 0.8333, 0.2247], ["Si", 0.5, 1.0, 0.2247], ["Si", 0.6667, 0.3333, 0.2247], ["Si", 0.8333, 0.6667, 0.2247], ["Si", 0.8333, 0.1667, 0.2247], ["C", 0.1667, 0.6667, 0.2388], ["C", 0.3333, 0.0, 0.2388], ["C", 0.1667, 0.1667, 0.2388], ["C", 0.3333, 0.5, 0.2388], ["C", 0.5, 0.8333, 0.2388], ["C", 0.5, 0.3333, 0.2388], ["C", 0.6667, 0.6667, 0.2388], ["C", 0.8333, 0.0, 0.2388], ["C", 0.6667, 0.1667, 0.2388], ["C", 0.8333, 0.5, 0.2388], ["C", 0.0, 0.8333, 0.2388], ["C", 0.0, 0.3333, 0.2388], ["H", 0.1667, 0.6667, 0.2626], ["H", 0.3333, 0.0, 0.2626], ["H", 0.1667, 0.1667, 0.2626], ["H", 0.3333, 0.5, 0.2626], ["H", 0.5, 0.8333, 0.2626], ["H", 0.5, 0.3333, 0.2626], ["H", 0.6667, 0.6667, 0.2626], ["H", 0.8333, 0.0, 0.2626], ["H", 0.6667, 0.1667, 0.2626], ["H", 0.8333, 0.5, 0.2626], ["H", 0.0, 0.8333, 0.2626], ["H", 0.0, 0.3333, 0.2626], ["O", 0.8887, 0.9781, 0.707], ["O", 0.0253, 0.9948, 0.9622], ["Dy", 0.9617, 0.2949, 0.9299], ["O", 0.2898, 0.2527, 0.8248], ["Dy", 0.8361, 0.6162, 0.8697], ["O", 0.0613, 0.474, 0.8021], ["O", 0.4124, 0.4578, 0.7126], ["O", 0.6976, 0.1002, 0.7137], ["O", 0.6707, 0.844, 0.6495], ["O", 0.0722, 0.6832, 0.8612], ["O", 0.5961, 0.4864, 0.854], ["O", 0.0795, 0.0995, 0.7585], ["O", 0.5519, 0.5772, 0.7925], ["O", 0.9064, 0.4862, 0.708], ["O", 0.44, 0.7712, 0.7762], ["Dy", 0.474, 0.3458, 0.6775], ["Dy", 0.5634, 0.9252, 0.6815], ["O", 0.1442, 0.3355, 0.9614], ["O", 0.8369, 0.4908, 0.9083], ["Dy", 0.4709, 0.9543, 0.8113], ["O", 0.5919, 0.292, 0.7079], ["Dy", 0.6216, 0.4543, 0.9325], ["Dy", 0.0321, 0.1614, 0.6766], ["O", 0.4193, 0.4275, 0.9041], ["O", 0.7658, 0.8649, 0.7673], ["Hf", 0.0124, 0.6337, 0.9333], ["O", 0.3213, 0.5216, 0.8562], ["O", 0.3544, 0.6977, 0.6478], ["O", 0.3649, 0.9734, 0.7708], ["Dy", 0.8192, 0.3108, 0.8101], ["Hf", 0.2478, 0.2893, 0.7383], ["Hf", 0.3274, 0.7962, 0.7413], ["Dy", 0.3091, 0.5456, 0.6812], ["Dy", 0.8462, 0.8539, 0.9326], ["Dy", 0.0385, 0.4622, 0.7454], ["O", 0.3969, 0.9655, 0.7123], ["O", 0.8253, 0.2677, 0.7637], ["O", 0.3019, 0.8652, 0.8952], ["O", 0.1468, 0.8003, 0.9634], ["O", 0.2418, 0.095, 0.8929], ["O", 0.4668, 0.7467, 0.7138], ["O", 0.0541, 0.2899, 0.7182], ["Hf", 0.1579, 0.9123, 0.8694], ["O", 0.7432, 0.6828, 0.7204], ["O", 0.3578, 0.6936, 0.9633], ["Dy", 0.2598, 0.9934, 0.6791], ["O", 0.3858, 0.2568, 0.7645], ["O", 0.1302, 0.5452, 0.9118], ["O", 0.4868, 0.0151, 0.6489], ["Dy", 0.2182, 0.0638, 0.7919], ["O", 0.3127, 0.739, 0.8314], ["Dy", 0.2507, 0.0047, 0.9375], ["Dy", 0.8574, 0.0884, 0.7445], ["O", 0.0029, 0.8367, 0.7896], ["O", 0.3332, 0.1692, 0.6467], ["O", 0.9889, 0.486, 0.964], ["Hf", 0.2569, 0.6745, 0.8758], ["O", 0.8225, 0.1537, 0.9627], ["O", 0.9978, 0.9817, 0.648], ["O", 0.7477, 0.969, 0.9077], ["O", 0.6653, 0.3345, 0.9634], ["O", 0.6637, 0.7877, 0.8472], ["Dy", 0.8098, 0.7892, 0.6765], ["O", 0.1905, 0.6413, 0.7052], ["O", 0.8331, 0.656, 0.9609], ["O", 0.255, 0.4668, 0.759], ["O", 0.5007, 0.5091, 0.9639], ["O", 0.0246, 0.2204, 0.8872], ["O", 0.2683, 0.961, 0.8307], ["Dy", 0.9481, 0.8484, 0.7413], ["O", 0.8406, 0.167, 0.6505], ["O", 0.4983, 0.5215, 0.6493], ["O", 0.1315, 0.691, 0.7603], ["Dy", 0.5162, 0.3709, 0.8099], ["O", 0.995, 0.4897, 0.6485], ["Dy", 0.3273, 0.5114, 0.9375], ["Dy", 0.3117, 0.5608, 0.8041], ["O", 0.7023, 0.6631, 0.9032], ["O", 0.5844, 0.2123, 0.7998], ["Dy", 0.7712, 0.2966, 0.6818], ["Dy", 0.2449, 0.2844, 0.8714], ["Hf", 0.5358, 0.6172, 0.874], ["O", 0.8613, 0.6571, 0.6487], ["O", 0.0447, 0.8224, 0.6995], ["Dy", 0.5432, 0.8878, 0.9338], ["O", 0.7386, 0.099, 0.8315], ["O", 0.2358, 0.1743, 0.7003], ["O", 0.1644, 0.8147, 0.6474], ["O", 0.4351, 0.7013, 0.902], ["Dy", 0.5545, 0.6515, 0.7446], ["Dy", 0.075, 0.6887, 0.8087], ["Dy", 0.5577, 0.1656, 0.7454], ["O", 0.0199, 0.8075, 0.9104], ["Dy", 0.7733, 0.7537, 0.8079], ["O", 0.3419, 0.1911, 0.9635], ["Dy", 0.8342, 0.0164, 0.8636], ["Hf", 0.0315, 0.6432, 0.6795], ["O", 0.833, 0.5501, 0.8192], ["O", 0.4693, 0.002, 0.9618], ["O", 0.9635, 0.8941, 0.8535], ["O", 0.6559, 0.3435, 0.648], ["O", 0.6708, 0.8307, 0.9632], ["O", 0.1813, 0.3524, 0.6492]]}, "definitions": "The barrier for holes is the channel's valence edge less the insulator's, and that for electrons is the insulator's conduction edge less the channel's. By our own rule, the glass's valence edge passes over one filled level for every 20 anions, which in oxides usually puts it 0.2 to 0.7 eV under the highest, and with nitrogen can put it further. Its conduction edge passes over up to as many empty levels that are spread over fewer than ten atoms.", "notes_on_the_results": {"caveats": ["Half or more of this design's stacks partly crystallised, so its mean barriers aren't those of a wholly amorphous insulator."]}, "run_times": ["r²SCAN and HSE06 on the channel's crystal in our DFT code (8 atoms): 8 s on 16 vCPUs (Intel Xeon).", "melt, quench and vibrations of the glass with PET-MAD, 6 runs (104 atoms): 1,430 to 1,929 s each on 4 vCPUs (AMD EPYC).", "r²SCAN relaxation of the glass in our DFT code, 6 runs (104 atoms): 166 to 786 s each on 16 vCPUs (AMD EPYC, Intel Xeon).", "levels of the glass in our DFT code, once with HSE06 and twice with dielectric-dependent PBE0, 6 runs (104 atoms): 301 to 602 s each on 16 vCPUs (AMD EPYC, Intel Xeon).", "melt and quench of the insulator on the channel with PET-MAD, 10 runs (271 atoms): 616 to 1,399 s each on 16 vCPUs (AMD EPYC, Intel Xeon).", "r²SCAN relaxation of the stack in our DFT code, 10 runs (367 atoms): 161 to 451 s each on 16 vCPUs (AMD EPYC)."]}